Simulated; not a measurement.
{"film": "amorphous Ga–Zn oxide (Ga:Zn = 5:1)", "defect": "one H in an oxygen vacancy", "method": "Plane-wave PAW DFT in VASP 6.6.1, with the potentials In_d, Ga_d_GW, Zn, O and H, at 450 eV, in a periodic amorphous cell of about 72 metal atoms, made self-consistent at the one k-point (¼, ¼, ¼). Each run begins with a rough one in PBEsol, which in a charged cell gives a BRMIX warning, as it starts from neutral atoms. Every run is a single point at a structure that r²SCAN relaxed in our DFT code, in a cell that a learned potential had quenched. A defect's structure is a minimum from a search about one site. It needn't be the lowest there, nor its charge the stable one. The cell has one defect for about 100 O, and a uniform background cancels any charge. Its O are matched to the perfect film's by the least movement, which also names any vacant site, and a distance from the defect is from the nearest of that site and its H. r²SCAN and LAK are meta-GGAs, and HSE06 is a screened hybrid. A shift is a core electron's binding energy, as XPS sees it, less its element's mean in the perfect cell. An initial-state shift has no hole, and is that of the depth of r²SCAN's 1s level, for the metals too. A shift with the hole comes from the cost in total energy of taking an electron from one atom's O 1s, In 3d, Ga 2p or Zn 2p shell and out of the cell, while the valence electrons relax, without spin, and the atoms and the other core electrons are held. That cost less the 1s level's depth is set against its mean over eight O, or two atoms of that metal, drawn at random from the perfect cell, and the difference is added to the initial-state shift. A defect's cell is aligned with the perfect one on the levels of the half of the atoms that lie furthest from the defect. The atoms described are any hydroxyl's O, the nearest metal to any H on metal and, where electrons are trapped, the nearby metal or pair of metals whose spheres gain most s electrons in r²SCAN. Beside an H, those must also match the metals that hold the electrons in our DFT code. If that leaves no O or no metal, the most changed one is added, which is that within 4 Å whose 1s level the defect moves most, up or down. In, Ga and Zn count as bonded to O within 2.65, 2.35 and 2.5 Å, and to H within 2.45, 2.2 and 2.25, and H to O within 1.3.", "film's_making": "The film is modelled by 8 cubic, periodic and stoichiometric cells of 174 atoms, with no surface and no hydrogen of their own. A learned potential cooled each from a melt, at 10 K/ps from 1,900 to 700 K, at no pressure. r²SCAN relaxed the cells to zero pressure, though a cube keeps a shear stress of about 1 GPa, and aged them: it put a vacancy (neutral, and +2) or a proton at each O, or a hydride beside each metal atom, relaxed, undid that and relaxed again, and kept any form that was over 0.04 eV lower with no O–O or metal–metal bond. A wider search can still find lower ones. A sputtered or ALD film isn't made so, and its structure may differ.", "known_errors": "An initial-state shift can have the wrong sign beside a defect: in our first 450 or so defects, r²SCAN's hole added 0.4 to 1.0 eV at a hydroxyl, and took 0.3 to 1.0 eV from a metal with trapped electrons, 0.2 ± 0.1 from a hydride's metal and 0.1 ± 0.2 from an O beside a vacancy. Beside a charged defect that was alone, with no free carriers, the shifts would be roughly 0.2 eV higher for each positive charge and lower for each negative one, which can be 100% of them, and that isn't added. The few drawn atoms leave the zero of the shifts with a hole unsure by about 0.04 eV, or 8% of a shift of 0.5 eV. In five defects' cells, a cutoff of 600 eV or four k-points moved r²SCAN's shifts by at most 0.01 eV, or 2% of their mean size. Between gases, such shifts were within about 5% of those of PySCF with all electrons, though each metal had only two or three gases. No larger cell was tried, and no second code has repeated a film.", "lab_check": "Against hydroxyls' measured O 1s shifts in eight crystalline hydroxides and oxyhydroxides, r²SCAN's were 14% (0.16 eV) off on average, mostly too small, which passes our bar of 25%. LAK's and HSE06's were 12% off. In amorphous InGaZnO₄, ZnGa₂O₄ and ZnAl₂O₄, seven separations of O 1s from a metal's line, less the same in that metal's own oxide, were 92% (0.23 eV) off in r²SCAN, which misses that bar, though the sources themselves scatter by 0.1 to 0.3 eV. The shifts of metal–metal bonds in GaSe and InSe had the right sign and were 33% too small, but are too few for a test. No shift at a vacancy or a hydride was checked.", "series": "XPS shifts: single H atoms in oxygen vacancies in amorphous Ga–Zn oxide (Ga:Zn = 5:1)", "cell": {"name": "cell 1, site 136", "atoms_with_no_defect": "Ga60 Zn12 O102", "side_Å": 12.77, "film's_density_g/cm³": 5.2}, "charge": "+1", "hydrogen_is": "H on metal", "metals_about_the_vacant_site_in_the_perfect_film": "Ga3", "atoms_within_4_Å_of_the_defect_or_described_below,_by_their_numbers_in_this_cell,_xyz_in_Å": "the vacant site: -0.41 -0.21 0.08; H 173: 0.00 0.00 0.00; Ga 8: 1.51 0.13 -0.42; Ga 34: -1.78 0.65 -0.81; O 126: -2.06 -1.23 -0.30; Ga 20: -0.81 -2.03 0.88; O 93: -0.50 0.34 -2.55; O 127: 2.36 0.59 1.16; O 155: 0.81 -1.95 1.79; O 134: -0.53 1.87 1.93; O 120: 1.66 1.61 -1.60; O 133: 0.02 -2.95 -0.54; O 78: -1.38 2.47 -0.69; O 161: -2.16 -0.70 2.45; O 89: 2.59 -0.98 -1.35; O 97: -3.25 0.94 0.45; Ga 9: 1.30 1.72 2.26; Zn 68: -1.55 -2.67 -1.68; Ga 12: -1.25 0.81 3.24; Ga 22: -3.68 -0.65 1.27; O 104: -3.03 0.33 -2.32; O 106: 0.65 0.42 3.54; Ga 57: 0.91 1.28 -3.29; O 113: 1.76 3.21 0.96; O 101: -1.92 -3.28 1.70; Zn 71: -1.41 3.33 1.16; Ga 52: 1.84 3.29 -0.83; Ga 25: 1.10 -1.35 3.60", "about_this_form": ["The film doesn't go back once this defect is undone, so its changes include a lasting rearrangement."], "atoms": [{"line": "O 1s of atom 134", "is": "the most changed O within 4 Å", "neighbours_(and_how_many_O_each_metal_has)": "Ga at 1.84 Å (5 O), Zn at 1.87 Å (4 O), Ga at 1.87 Å (5 O)", "from_the_defect_Å": 2.74, "in_the_perfect_film": "Ga at 1.90 Å (4 O), Ga at 1.95 Å (5 O), Ga at 2.01 Å (5 O), Zn at 2.03 Å (5 O)", "moved_from_there_Å": 0.26, "initial-state_shift_in_r²SCAN_eV": -0.84, "of_which_the_change_from_the_perfect_film_eV": -1.27, "shift_with_the_hole_eV": {"r²SCAN": -0.77, "LAK": -0.81, "HSE06": -0.82}}, {"line": "Ga 2p of atom 8", "is": "the nearest metal to an H on metal", "neighbours": "O at 1.80, 1.85 and 1.90 Å; H at 1.58 Å; nearest metal Ga at 3.08 Å", "from_the_defect_Å": 1.58, "in_the_perfect_film": "O at 1.81, 1.86, 1.88 and 1.94 Å; nearest metal Ga at 3.14 Å", "moved_from_there_Å": 0.35, "initial-state_shift_in_r²SCAN_eV": 0.08, "of_which_the_change_from_the_perfect_film_eV": 0.1, "shift_with_the_hole_eV": {"r²SCAN": -0.12, "LAK": -0.14, "HSE06": -0.13}}], "other_atoms_within_4_Å": {"columns": "the atom (and its neighbours), its distance from the defect in Å, its initial-state shift in r²SCAN, and the change in that from the perfect film, in eV", "rows": ["Ga 34 (5 O and 1 H, was 4 O) 1.84 0.43 0.53", "O 126 (Ga3Zn) 1.98 0.44 0.53", "Ga 20 (4 O, was 5 O) 2.03 0.24 0.40", "O 93 (Ga3, was Ga2) 2.62 0.09 1.17", "O 127 (Ga3) 2.70 0.13 0.09", "O 155 (Ga3) 2.73 0.43 0.42", "O 120 (Ga3) 2.81 0.18 0.39", "O 133 (GaZn2) 2.85 -0.62 0.17", "O 78 (Ga2Zn, was Ga3) 2.91 -0.41 -0.03", "O 161 (Ga3) 2.99 0.05 0.00", "O 89 (Ga3) 3.08 -0.32 0.15", "O 97 (Ga2Zn) 3.09 -0.60 -0.42", "Ga 9 (5 O) 3.12 -0.46 -0.48", "Zn 68 (4 O) 3.23 0.34 0.25", "Ga 12 (5 O) 3.43 -0.58 -0.45", "Ga 22 (5 O) 3.50 0.27 0.26", "O 104 (Ga3) 3.59 0.82 0.54", "O 106 (Ga3) 3.62 -0.68 -0.46", "Ga 57 (4 O, was 5 O) 3.65 0.23 0.64", "O 113 (Ga3) 3.78 -0.65 -0.23", "O 101 (Ga3) 3.79 0.31 0.45", "Zn 71 (4 O, was 5 O) 3.80 -0.62 -0.73", "Ga 52 (4 O) 3.86 -0.32 0.03", "Ga 25 (5 O) 3.99 -0.25 -0.10"]}, "initial-state_shifts_in_r²SCAN_of_the_cell's_101_O": {"mean_change_from_the_perfect_film_of_the_15_within_4_Å_eV": 0.1, "greatest_eV": {"here": 1.04, "at_the_same_sites_in_the_perfect_film": 0.94}, "number_over_+0.8_eV": {"here": 3, "at_the_same_sites_in_the_perfect_film": 3}}, "rough_addition_to_the_shifts_beside_the_defect_if_it_were_alone,_with_no_background_or_free_carriers,_as_a_point_charge_in_the_film's_calculated_static_permittivity_eV": 0.24, "mean_seconds_for_one_hole_on_16_vCPUs,_with_the_last_two_starting_from_r²SCAN's_orbitals": {"the start in PBEsol": 296, "r²SCAN": 424, "LAK": 416, "HSE06": 3396}, "run_times": ["r²SCAN ground state, with core levels and field gradients, in VASP, 2 runs (174 atoms): 551 to 564 s each on 16 vCPUs (Intel Xeon).", "single points with a core hole in r²SCAN, then LAK, then HSE06, in VASP, 2 runs (174 atoms): 2,983 to 6,081 s each on 16 vCPUs (Intel Xeon).", "LAK ground state, with core levels and field gradients, in VASP (174 atoms): 647 s on 16 vCPUs (Intel Xeon).", "HSE06 ground state, with core levels and field gradients, in VASP (174 atoms): 3,783 s on 16 vCPUs (AMD EPYC)."]}